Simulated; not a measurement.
{"formula": "CoF2", "space_group": "Pnma", "property": "effective masses", "method": {"name": "r²SCAN+U without spin–orbit coupling or phonons, as the bare bands' conductivity masses, averaged over each edge's carriers at 300 K", "program": "The DFT code and BoltzTraP2 26.3.1"}, "notes": ["A carrier's mass is the harmonic mean over directions.", "The distance to the next band is the least at one k-point, among the states within 0.1 eV of the edge.", "The moments are held in their order, which a real crystal may have lost at 300 K. Another order, even of nearly the same energy, can halve or double a heavy mass.", "Values are capped at 50 mₑ. A heavier mass is only rough, and the interpolation's noise can make it far too light.", "These masses can depend strongly on the U, and with the same U two codes differed by a quarter in one of our tests. Real carriers in such a crystal may hop as small polarons, which are left out.", "Coordinates of k are in the reciprocal axes of the conventional cell.", "The remaining notes are on the crystal's structure and ground state.", "In our tests on five chlorides and bromides, the gap in r²SCAN with a U was up to 1.5 eV too narrow. We have tested no fluoride, whose gap may be several eV too narrow.", "r²SCAN+U can choose the wrong magnetic order, or give one to a crystal that really has none."], "caution": "Some of these results are doubtful; see the notes after them.", "values": {"electron_mass_mₑ": 24, "electron_masses_by_direction_mₑ": {"along b": 12, "along c": 24, "along a": "over 50"}, "electron_density_of_states_mass_mₑ": 23, "effective_density_of_conduction_states_at_300_K_per_cm3": 2.8e+21, "conduction_bottom_at": "near k = (0, 0.44, 0.5)", "distance_to_the_next_conduction_band_of_its_spin_eV": 0.0, "hole_mass_mₑ": 29, "hole_masses_by_direction_mₑ": {"along b": 12, "along c": "over 50", "along a": "over 50"}, "hole_density_of_states_mass_mₑ": 32, "effective_density_of_valence_states_at_300_K_per_cm3": 4.5e+21, "valence_top_at": "near k = (0.5, 0.45, 0.02)", "distance_to_the_next_valence_band_of_its_spin_eV": 0.0}, "structure": {"cell": {"a": 9.873, "b": 3.186, "c": 4.593}, "sites": [["Co", "4c", 0.1308, 0.25, 0.0967], ["F", "4c", 0.2586, 0.25, 0.4391], ["F", "4c", 0.486, 0.25, 0.7254]], "relaxed_in": "r²SCAN+U (U = 2.3 eV on Co)", "starting_structure": "a calculated one from the Alexandria database"}, "ground_state": {"method": "r²SCAN+U", "program": "dft", "energy_above_hull_meV_per_atom": 42, "magnetic_order": "antiferromagnetic"}, "notes_on_the_results": {"notes": ["Electrons, whose edge lies at a point near k = (0, 0.44, 0.5): 11.7 mₑ along b, 24.4 along c and over 2900 along a, with a harmonic mean of 23.6. Their density-of-states mass, with all bands and valleys, is 23.1 mₑ. At the edge's own wavevector, the next band of its spin lies 0.02 eV higher. Among the states within 0.1 eV of the edge, that vertical distance falls to zero.", "Holes, whose edge lies at a point near k = (0.5, 0.45, 0.02): 11.5 mₑ along b, 100 along c and 150 along a, with a harmonic mean of 29.1. Their density-of-states mass, with all bands and valleys, is 31.8 mₑ. At the edge's own wavevector, the next band of its spin lies 0.03 eV lower. Among the states within 0.1 eV of the edge, that vertical distance falls to zero.", "The remaining notes are on the crystal's structure and ground state.", "The crystal's relaxation moved far from the starting structure.", "The crystal lies 42 meV per atom above another structure of this formula, a measured one (COD 2103614) in space group P4_2/mnm."], "on_the_method": {"known_error": "We have no test on magnets or on bands as narrow as its electrons' and holes', whose masses depend strongly on the functional and the U, and whose real carriers often hop as small polarons."}}, "run_times": {"this_property": ["r²SCAN+U single point with band energies, 6 runs (12 atoms, 270 k-points, spin-polarised): from 11 s (bands at 2 k-points) to 25 s (bands at 320 k-points) on 16 vCPUs (AMD EPYC), summing to 1.7 min.", "BoltzTraP2, band interpolation and Boltzmann transport (12 atoms, 12 bands, 542 irreducible k-points): 13 s on 4 vCPUs (AMD EPYC).", "Together these used 28 vCPU-minutes."]}}